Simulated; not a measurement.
{"material": "Ge/Zn₀.₆₂₅Cd₀.₃₇₅S on Ge(110)", "family": "junctions between semiconductors of different families", "design": {"substrate": "Ge", "face": "110", "first": "Ge", "second": "Zn0.625Cd0.375S"}, "junction": "Ge/Zn₀.₆₂₅Cd₀.₃₇₅S on Ge(110)", "substrate": "Ge", "face": "110", "method": "VASP. Each layer is strained to the substrate's lattice and relaxed in r²SCAN+rVV10. Its band edges are HSE06's, plus the shift that spin–orbit coupling gives the valence edge in r²SCAN. A superlattice of the two, relaxed in r²SCAN, lines them up. An alloy's conduction edge is the centre of its lowest unfolded valley. Its valence edge comes from the centre of its cell's three top levels, split again by the standard three-band formula, with its parents' calculated splitting under this strain and the cell's own strength of spin–orbit coupling.", "check_against_measurements": {"summary": "Against 14 measured junctions between families, the barrier for holes missed by 0.38 eV on average and by up to 0.75. Ten have germanium or its tin alloy as one side, six of them from one laboratory, and all ten steps came out too large in size. Only two join a III–V to a II–VI, and both came out about 0.2 eV too small. The other two, with silicon and copper chloride, came out 0.6 eV too small, and silicon-rich layers were left out of these rules after that was seen. Ten were measured on (001), where the offset depends on the interface's make-up, and all were calculated on (110). Barriers for electrons missed by 0.34 on average, their changes were no better than predicting none, and the gaps weren't scored.", "properties": {"barrier for holes": {"bar": "missed, with values 0.38 eV off on average against a bar of 0.34, though its error in a change is 0.17 where predicting no change has 0.49", "least_change_taken_as_resolved": "0.65 eV"}}, "failed": {"barrier for electrons": "an error in a change of 0.34 eV, against a bar of 0.17 and 0.33 for predicting no change"}}, "limits": "The atoms are at rest and the interfaces abrupt. Each layer is taken as coherent and uniform, whether or not it could be grown so. This method's gaps are mostly too small, by up to about 0.3 eV in cubic III–V compounds, 0.5 in cubic II–VI ones and 0.9 in ZnO, so it can close a narrow gap that is really open. Real interfaces between families mix and dope each other, which is left out. Against the centre of the top levels in cells of 256 atoms, in r²SCAN without spin–orbit coupling, an alloy's valence edge was mostly within 0.04 eV, but up to 0.12 too low in alloys of very unlike anions, whose highest, partly localised level lay up to 0.18 above it. The small cell also mixes the valleys, so the conduction edge can lie 0.3 eV above the cell's lowest level, and is then uncertain by about 0.1.", "definition": "A barrier is the step in energy that a carrier meets in passing from the first layer into the second, as the mean of the superlattice's two interfaces. For electrons it is the second layer's conduction edge less the first's, and for holes the first layer's valence edge less the second's.", "barriers_eV": {"HSE06": {"electrons": -0.172, "holes": 1.927}, "HSE06 with spin–orbit coupling": {"electrons": -0.172, "holes": 2.019}}, "alignment_as_calculated": "of type II, with electrons in the second layer and holes in the first, whose edges lie 0.54 eV apart (within the method's error of touching), though its smaller barrier is near enough to zero for the method's error to change the type", "first_layer": {"material": "Ge", "cell": "four atoms", "unstrained_a_by_Vegards_law_A": 5.65, "mean_strain_in_plane_percent": 0.0, "strain_along_growth_axis_percent": -0.0, "mean_tensile_stress_in_plane_GPa": -0.1, "mean_bond_lengths_A": {"Ge–Ge": 2.447}, "band_gap_eV": {"HSE06": 0.812, "HSE06 with spin–orbit coupling": 0.716}, "HSE06_valleys_above_conduction_edge_eV": {"L": [-0.0, -0.0, 0.0, 0.0], "Γ": [0.09], "Δ": [0.24, 0.24, 0.24], "X": [0.44, 0.44, 0.44]}, "r2SCAN_splitting_of_top_two_valence_bands_eV": 0.0, "structure_before_relaxing": {"cell_A": [[3.995, 0.0, 0.0], [0.0, 5.65, 0.0], [0.0, 0.0, 3.995]], "symbols": ["Ge", "Ge", "Ge", "Ge"], "positions_A": [[0.0, 0.0, 0.999], [0.0, 1.412, 2.996], [1.998, 2.825, 2.996], [1.998, 4.238, 0.999]]}, "structure_after_relaxing": {"cell_A": [[3.995, 0.0, 0.0], [0.0, 5.65, 0.0], [0.0, 0.0, 3.995]], "symbols": ["Ge", "Ge", "Ge", "Ge"], "positions_A": [[0.0, 0.0, 0.999], [0.0, 1.412, 2.996], [1.998, 2.825, 2.996], [1.998, 4.238, 0.999]]}}, "second_layer": {"material": "Zn0.625Cd0.375S", "cell": "one special quasirandom structure of 32 atoms", "unstrained_a_by_Vegards_law_A": 5.556, "mean_strain_in_plane_percent": 1.69, "strain_along_growth_axis_percent": -1.46, "mean_tensile_stress_in_plane_GPa": 2.2, "mean_bond_lengths_A": {"Cd–S": 2.532, "Zn–S": 2.361}, "band_gap_eV": {"HSE06": 2.567, "HSE06 with spin–orbit coupling": 2.563}, "HSE06_valleys_above_conduction_edge_eV": {"Γ": [0.0], "L": [1.47, 1.48, 1.67, 1.67], "X": [1.72, 1.72, 1.65], "Δ": [1.85, 1.85, 1.83]}, "splitting_of_top_two_valence_bands_from_its_parents_under_this_strain_eV": 0.135, "small_cells_own_highest_level_above_the_valence_edge_eV": 0.006, "structure_before_relaxing": {"cell_A": [[7.99, 0.0, 0.0], [0.0, 11.3, 0.0], [0.0, 0.0, 7.779]], "symbols": ["Zn", "S", "Zn", "S", "Zn", "S", "Zn", "S", "Zn", "S", "Zn", "S", "Cd", "S", "Cd", "S", "Zn", "S", "Zn", "S", "Cd", "S", "Zn", "S", "Cd", "S", "Zn", "S", "Cd", "S", "Cd", "S"], "positions_A": [[0.0, 0.0, 0.972], [0.0, 1.412, 2.917], [1.998, 2.825, 2.917], [1.998, 4.238, 0.972], [0.0, 0.0, 4.862], [0.0, 1.412, 6.806], [1.998, 2.825, 6.806], [1.998, 4.238, 4.862], [0.0, 5.65, 0.972], [0.0, 7.062, 2.917], [1.998, 8.475, 2.917], [1.998, 9.888, 0.972], [0.0, 5.65, 4.862], [0.0, 7.062, 6.806], [1.998, 8.475, 6.806], [1.998, 9.888, 4.862], [3.995, 0.0, 0.972], [3.995, 1.412, 2.917], [5.993, 2.825, 2.917], [5.993, 4.238, 0.972], [3.995, 0.0, 4.862], [3.995, 1.412, 6.806], [5.993, 2.825, 6.806], [5.993, 4.238, 4.862], [3.995, 5.65, 0.972], [3.995, 7.062, 2.917], [5.993, 8.475, 2.917], [5.993, 9.888, 0.972], [3.995, 5.65, 4.862], [3.995, 7.062, 6.806], [5.993, 8.475, 6.806], [5.993, 9.888, 4.862]]}, "structure_after_relaxing": {"cell_A": [[7.99, 0.0, 0.0], [0.0, 11.3, 0.0], [0.0, 0.0, 7.743]], "symbols": ["Zn", "S", "Zn", "S", "Zn", "S", "Zn", "S", "Zn", "S", "Zn", "S", "Cd", "S", "Cd", "S", "Zn", "S", "Zn", "S", "Cd", "S", "Zn", "S", "Cd", "S", "Zn", "S", "Cd", "S", "Cd", "S"], "positions_A": [[0.0, 0.059, 0.999], [0.0, 1.425, 2.904], [1.962, 2.739, 2.873], [1.872, 4.134, 0.989], [-0.0, 0.054, 4.809], [0.0, 1.377, 6.778], [1.96, 2.741, 6.817], [1.998, 4.004, 4.833], [-0.0, 5.57, 1.015], [-0.0, 7.167, 2.772], [1.962, 8.549, 2.86], [1.998, 10.078, 1.07], [0.0, 5.567, 4.759], [-0.0, 6.925, 6.879], [1.95, 8.524, 6.822], [1.868, 9.943, 4.739], [3.995, 0.067, 1.002], [3.995, 1.546, 2.795], [6.028, 2.739, 2.873], [6.118, 4.134, 0.989], [3.995, 0.034, 4.82], [3.995, 1.503, 6.893], [6.03, 2.741, 6.817], [5.993, 4.004, 4.833], [3.995, 5.547, 1.032], [3.995, 7.304, 2.891], [6.028, 8.549, 2.86], [5.993, 10.078, 1.07], [3.995, 5.566, 4.761], [3.995, 7.066, 6.771], [6.04, 8.524, 6.822], [6.122, 9.943, 4.739]]}}, "superlattice_before_relaxing": {"cell_A": [[7.99, 0.0, 0.0], [0.0, 11.3, 0.0], [0.0, 0.0, 31.466]], "symbols": ["Ge", "Ge", "Ge", "Ge", "Ge", "Ge", "Ge", "Ge", "Ge", "Ge", "Ge", "Ge", "Ge", "Ge", "Ge", "Ge", "Ge", "Ge", "Ge", "Ge", "Ge", "Ge", "Ge", "Ge", "Ge", "Ge", "Ge", "Ge", "Ge", "Ge", "Ge", "Ge", "Ge", "Ge", "Ge", "Ge", "Ge", "Ge", "Ge", "Ge", "Ge", "Ge", "Ge", "Ge", "Ge", "Ge", "Ge", "Ge", "Ge", "Ge", "Ge", "Ge", "Ge", "Ge", "Ge", "Ge", "Ge", "Ge", "Ge", "Ge", "Ge", "Ge", "Ge", "Ge", "Zn", "S", "Zn", "S", "Zn", "S", "Zn", "S", "Zn", "S", "Zn", "S", "Cd", "S", "Cd", "S", "Zn", "S", "Zn", "S", "Cd", "S", "Zn", "S", "Cd", "S", "Zn", "S", "Cd", "S", "Cd", "S", "Zn", "S", "Zn", "S", "Zn", "S", "Zn", "S", "Zn", "S", "Zn", "S", "Cd", "S", "Cd", "S", "Zn", "S", "Zn", "S", "Cd", "S", "Zn", "S", "Cd", "S", "Zn", "S", "Cd", "S", "Cd", "S"], "positions_A": [[7.99, 0.0, 0.999], [7.99, 1.412, 2.996], [1.998, 2.825, 2.996], [1.998, 4.238, 0.999], [7.99, 0.0, 4.994], [7.99, 1.412, 6.992], [1.998, 2.825, 6.992], [1.998, 4.238, 4.994], [7.99, 0.0, 8.989], [7.99, 1.412, 10.987], [1.998, 2.825, 10.987], [1.998, 4.238, 8.989], [7.99, 0.0, 12.984], [7.99, 1.412, 14.982], [1.998, 2.825, 14.982], [1.998, 4.238, 12.984], [7.99, 5.65, 0.999], [7.99, 7.062, 2.996], [1.998, 8.475, 2.996], [1.998, 9.888, 0.999], [7.99, 5.65, 4.994], [7.99, 7.062, 6.992], [1.998, 8.475, 6.992], [1.998, 9.888, 4.994], [7.99, 5.65, 8.989], [7.99, 7.062, 10.987], [1.998, 8.475, 10.987], [1.998, 9.888, 8.989], [7.99, 5.65, 12.984], [7.99, 7.062, 14.982], [1.998, 8.475, 14.982], [1.998, 9.888, 12.984], [3.995, 0.0, 0.999], [3.995, 1.412, 2.996], [5.993, 2.825, 2.996], [5.993, 4.238, 0.999], [3.995, 0.0, 4.994], [3.995, 1.412, 6.992], [5.993, 2.825, 6.992], [5.993, 4.238, 4.994], [3.995, 0.0, 8.989], [3.995, 1.412, 10.987], [5.993, 2.825, 10.987], [5.993, 4.238, 8.989], [3.995, 0.0, 12.984], [3.995, 1.412, 14.982], [5.993, 2.825, 14.982], [5.993, 4.238, 12.984], [3.995, 5.65, 0.999], [3.995, 7.062, 2.996], [5.993, 8.475, 2.996], [5.993, 9.888, 0.999], [3.995, 5.65, 4.994], [3.995, 7.062, 6.992], [5.993, 8.475, 6.992], [5.993, 9.888, 4.994], [3.995, 5.65, 8.989], [3.995, 7.062, 10.987], [5.993, 8.475, 10.987], [5.993, 9.888, 8.989], [3.995, 5.65, 12.984], [3.995, 7.062, 14.982], [5.993, 8.475, 14.982], [5.993, 9.888, 12.984], [0.0, 0.059, 16.979], [0.0, 1.425, 18.884], [1.962, 2.739, 18.854], [1.872, 4.134, 16.969], [7.99, 0.054, 20.79], [0.0, 1.377, 22.758], [1.96, 2.741, 22.798], [1.998, 4.004, 20.813], [7.99, 5.57, 16.996], [0.0, 7.167, 18.752], [1.962, 8.549, 18.841], [1.998, 10.078, 17.051], [0.0, 5.567, 20.74], [7.99, 6.925, 22.86], [1.95, 8.524, 22.803], [1.868, 9.943, 20.72], [3.995, 0.067, 16.982], [3.995, 1.546, 18.776], [6.028, 2.739, 18.854], [6.118, 4.134, 16.969], [3.995, 0.034, 20.801], [3.995, 1.503, 22.873], [6.03, 2.741, 22.798], [5.993, 4.004, 20.813], [3.995, 5.547, 17.013], [3.995, 7.304, 18.872], [6.028, 8.549, 18.841], [5.993, 10.078, 17.051], [3.995, 5.566, 20.742], [3.995, 7.066, 22.752], [6.04, 8.524, 22.803], [6.122, 9.943, 20.72], [0.0, 0.059, 24.722], [0.0, 1.425, 26.627], [1.962, 2.739, 26.597], [1.872, 4.134, 24.712], [7.99, 0.054, 28.533], [0.0, 1.377, 30.501], [1.96, 2.741, 30.541], [1.998, 4.004, 28.556], [7.99, 5.57, 24.739], [0.0, 7.167, 26.495], [1.962, 8.549, 26.583], [1.998, 10.078, 24.794], [0.0, 5.567, 28.482], [7.99, 6.925, 30.603], [1.95, 8.524, 30.545], [1.868, 9.943, 28.463], [3.995, 0.067, 24.725], [3.995, 1.546, 26.518], [6.028, 2.739, 26.597], [6.118, 4.134, 24.712], [3.995, 0.034, 28.543], [3.995, 1.503, 30.616], [6.03, 2.741, 30.541], [5.993, 4.004, 28.556], [3.995, 5.547, 24.755], [3.995, 7.304, 26.614], [6.028, 8.549, 26.583], [5.993, 10.078, 24.793], [3.995, 5.566, 28.484], [3.995, 7.066, 30.495], [6.04, 8.524, 30.545], [6.122, 9.943, 28.463]]}, "superlattice_after_relaxing": {"cell_A": [[7.99, 0.0, 0.0], [0.0, 11.3, 0.0], [0.0, 0.0, 31.466]], "symbols": ["Ge", "Ge", "Ge", "Ge", "Ge", "Ge", "Ge", "Ge", "Ge", "Ge", "Ge", "Ge", "Ge", "Ge", "Ge", "Ge", "Ge", "Ge", "Ge", "Ge", "Ge", "Ge", "Ge", "Ge", "Ge", "Ge", "Ge", "Ge", "Ge", "Ge", "Ge", "Ge", "Ge", "Ge", "Ge", "Ge", "Ge", "Ge", "Ge", "Ge", "Ge", "Ge", "Ge", "Ge", "Ge", "Ge", "Ge", "Ge", "Ge", "Ge", "Ge", "Ge", "Ge", "Ge", "Ge", "Ge", "Ge", "Ge", "Ge", "Ge", "Ge", "Ge", "Ge", "Ge", "Zn", "S", "Zn", "S", "Zn", "S", "Zn", "S", "Zn", "S", "Zn", "S", "Cd", "S", "Cd", "S", "Zn", "S", "Zn", "S", "Cd", "S", "Zn", "S", "Cd", "S", "Zn", "S", "Cd", "S", "Cd", "S", "Zn", "S", "Zn", "S", "Zn", "S", "Zn", "S", "Zn", "S", "Zn", "S", "Cd", "S", "Cd", "S", "Zn", "S", "Zn", "S", "Cd", "S", "Zn", "S", "Cd", "S", "Zn", "S", "Cd", "S", "Cd", "S"], "positions_A": [[7.99, 0.156, 1.093], [7.99, 1.666, 3.023], [1.997, 3.063, 3.056], [1.989, 4.267, 0.94], [7.99, 0.191, 4.987], [7.99, 1.615, 6.985], [1.996, 3.032, 7.027], [1.996, 4.467, 5.044], [7.99, 0.212, 8.992], [7.99, 1.635, 10.978], [2.001, 3.037, 11.039], [1.998, 4.442, 9.029], [7.99, 0.229, 12.961], [7.99, 1.446, 15.065], [1.978, 2.881, 14.961], [1.994, 4.453, 13.052], [7.99, 5.675, 1.103], [7.99, 7.28, 2.978], [2.001, 8.697, 3.038], [2.004, 10.078, 1.034], [7.99, 5.878, 4.999], [7.99, 7.276, 7.006], [1.996, 8.685, 7.047], [1.998, 10.079, 5.048], [7.99, 5.853, 8.993], [7.99, 7.263, 10.987], [2.001, 8.672, 11.03], [1.998, 10.099, 9.039], [7.99, 5.874, 12.992], [7.99, 7.131, 15.076], [1.973, 8.583, 14.929], [1.991, 10.119, 13.013], [3.995, 0.169, 1.142], [3.995, 1.669, 3.061], [5.993, 3.063, 3.056], [6.002, 4.267, 0.94], [3.995, 0.192, 5.014], [3.995, 1.62, 7.001], [5.995, 3.032, 7.027], [5.994, 4.467, 5.044], [3.995, 0.211, 8.998], [3.995, 1.621, 10.988], [5.989, 3.037, 11.039], [5.992, 4.442, 9.029], [3.995, 0.229, 12.984], [3.995, 1.485, 15.071], [6.012, 2.881, 14.961], [5.996, 4.453, 13.052], [3.995, 5.666, 1.088], [3.995, 7.267, 2.97], [5.99, 8.697, 3.038], [5.986, 10.078, 1.034], [3.995, 5.875, 4.994], [3.995, 7.28, 6.994], [5.994, 8.685, 7.047], [5.992, 10.079, 5.048], [3.995, 5.852, 8.973], [3.995, 7.254, 10.967], [5.989, 8.672, 11.03], [5.993, 10.099, 9.039], [3.995, 5.868, 12.97], [3.995, 7.224, 14.983], [6.017, 8.583, 14.929], [5.999, 10.119, 13.013], [-0.0, -0.102, 16.912], [-0.0, 1.2, 18.878], [1.965, 2.507, 18.82], [1.882, 4.055, 17.016], [7.99, -0.138, 20.791], [0.0, 1.175, 22.755], [1.961, 2.536, 22.773], [1.998, 3.779, 20.78], [7.99, 5.56, 16.908], [-0.0, 6.98, 18.81], [1.965, 8.321, 18.818], [1.996, 9.805, 16.951], [-0.0, 5.336, 20.745], [7.99, 6.729, 22.84], [1.955, 8.32, 22.733], [1.87, 9.764, 20.661], [3.995, -0.107, 16.868], [3.995, 1.312, 18.742], [6.025, 2.507, 18.82], [6.108, 4.055, 17.016], [3.995, -0.156, 20.797], [3.995, 1.304, 22.869], [6.029, 2.536, 22.773], [5.993, 3.779, 20.78], [3.995, 5.563, 16.904], [3.995, 7.119, 18.952], [6.025, 8.321, 18.818], [5.994, 9.805, 16.951], [3.995, 5.334, 20.758], [3.995, 6.857, 22.757], [6.035, 8.32, 22.733], [6.12, 9.764, 20.661], [0.0, -0.155, 24.71], [0.0, 1.216, 26.61], [1.963, 2.527, 26.533], [1.874, 3.94, 24.671], [7.991, -0.169, 28.514], [0.0, 1.278, 30.464], [1.965, 2.715, 30.551], [1.997, 3.81, 28.467], [7.99, 5.374, 24.718], [0.0, 6.967, 26.475], [1.962, 8.352, 26.529], [2.0, 9.867, 24.735], [0.0, 5.353, 28.45], [7.99, 6.811, 30.538], [1.98, 8.435, 30.573], [1.873, 9.74, 28.396], [3.995, -0.141, 24.715], [3.995, 1.331, 26.512], [6.028, 2.527, 26.533], [6.116, 3.94, 24.671], [3.995, -0.183, 28.551], [3.995, 1.382, 30.599], [6.026, 2.715, 30.551], [5.993, 3.81, 28.467], [3.995, 5.356, 24.772], [3.995, 7.105, 26.641], [6.029, 8.352, 26.529], [5.991, 9.867, 24.735], [3.995, 5.349, 28.498], [3.995, 6.843, 30.547], [6.011, 8.435, 30.573], [6.118, 9.74, 28.396]]}, "run_times": ["r²SCAN+rVV10 relaxation of a strained layer in VASP, 2 runs (4 to 32 atoms): 65 to 3,898 s each on 16 vCPUs (Intel Xeon).", "r²SCAN and HSE06 levels of a strained layer in VASP, 2 runs (4 to 32 atoms): 246 to 1,521 s each on 16 vCPUs (Intel Xeon).", "r²SCAN levels of a strained layer, without and with spin–orbit coupling, in VASP, 2 runs (4 to 32 atoms): 62 to 658 s each on 16 vCPUs (Intel Xeon).", "r²SCAN relaxation of the superlattice in VASP (128 atoms): 4,045 s on 60 vCPUs (AMD EPYC)."]}